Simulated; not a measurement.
{"material": "amorphous Al₇₉La₁₆Ti₅ oxide", "nominal_atomic_percent": {"Al": 31.29, "La": 6.34, "O": 60.4, "Ti": 1.98}, "how_its_cells_were_made": "The learned potential PET-MAD-S 1.6 cooled 6 melts of about 101 atoms (starting temperature 3100 to 3400 K) at 68 to 76 K/ps, with its pressure corrected to DFT's, to 45% of their starting temperature, and then to 300 K in a few ps. VASP, in r²SCAN+rVV10 without spin, then relaxed each glass's atoms and volume at 0 K. Springs kept the hot anions from pairing. So fast a quench leaves more disorder than a real glass has, and the composition may really crystallise or unmix.", "cell": "Number 3 of 6. One cell's values scatter about the glass's.", "atoms_in_the_cell": {"Al": 32, "La": 6, "O": 61, "Ti": 2}, "structure": {"method": "A learned potential's quench, last relaxed in r²SCAN+rVV10 by our DFT code.", "cubic_cell_side_angstrom": 10.524, "positions_angstrom": {"Al": [[7.96, 7.99, 5.37], [0.4, 4.53, 4.38], [6.51, 4.07, 2.05], [3.29, 4.28, 0.6], [2.29, 9.15, 8.73], [2.98, 1.35, 10.42], [2.89, 8.69, 3.4], [8.14, 3.42, 4.32], [4.9, 1.96, 7.73], [3.84, 9.01, 0.83], [8.07, 7.6, 8.62], [7.69, 6.41, 3.04], [7.98, 1.75, 8.75], [4.26, 6.24, 3.14], [4.34, 2.27, 2.31], [3.46, 3.51, 5.11], [2.59, 6.38, 9.52], [6.11, 0.45, 0.56], [0.33, 7.83, 4.76], [7.09, 1.02, 3.12], [5.72, 8.68, 3.92], [5.15, 9.27, 8.85], [6.57, 0.08, 6.71], [1.45, 5.98, 2.48], [0.05, 7.27, 7.86], [5.74, 3.29, 10.01], [4.66, 4.66, 7.89], [0.88, 2.43, 1.97], [0.93, 10.14, 2.33], [9.74, 7.84, 0.84], [4.48, 0.56, 4.67], [5.95, 5.45, 5.16]], "La": [[1.36, 3.9, 7.77], [3.45, 7.24, 6.22], [6.05, 6.65, 0.15], [8.13, 4.75, 7.17], [10.09, 0.57, 5.25], [9.36, 4.76, 0.1]], "O": [[4.67, 4.85, 9.71], [9.6, 3.82, 5.23], [0.17, 6.25, 3.92], [10.35, 5.53, 8.17], [4.5, 0.89, 1.24], [7.05, 4.22, 0.39], [4.84, 3.59, 1.24], [0.56, 6.76, 1.19], [2.61, 2.62, 1.28], [3.69, 2.04, 4.01], [4.2, 2.24, 9.43], [9.93, 9.45, 1.61], [3.84, 3.25, 6.88], [5.5, 9.38, 0.12], [5.26, 1.17, 6.08], [7.59, 0.37, 1.58], [1.01, 7.47, 6.33], [7.72, 5.96, 9.17], [3.1, 5.67, 7.91], [1.17, 9.15, 3.9], [8.35, 1.65, 4.11], [6.15, 2.48, 2.84], [1.49, 7.61, 8.93], [0.85, 4.14, 2.68], [0.83, 0.77, 0.87], [0.72, 1.19, 3.28], [3.8, 9.47, 4.7], [1.83, 4.11, 5.32], [5.15, 7.07, 4.58], [6.48, 8.19, 8.67], [9.7, 2.51, 1.22], [9.2, 0.61, 9.58], [8.08, 4.5, 2.89], [5.55, 5.74, 6.86], [8.02, 0.94, 7.16], [6.8, 3.86, 5.32], [5.97, 5.77, 2.49], [8.82, 7.47, 7.06], [9.01, 3.18, 8.79], [1.95, 4.82, 10.11], [0.97, 9.97, 7.93], [6.77, 1.74, 10.08], [3.15, 5.51, 1.87], [8.36, 6.81, 1.39], [4.39, 4.78, 4.37], [0.3, 1.84, 7.03], [9.44, 8.85, 4.99], [1.66, 1.95, 9.27], [5.65, 0.3, 8.24], [3.77, 8.87, 7.82], [3.73, 7.49, 10.33], [7.66, 6.23, 4.95], [2.61, 6.96, 3.72], [6.63, 9.12, 5.8], [3.05, 10.12, 9.99], [4.54, 8.18, 2.44], [6.08, 3.32, 8.17], [7.34, 8.13, 3.49], [5.81, 10.5, 3.65], [9.49, 7.98, 9.58], [2.5, 9.47, 1.88]], "Ti": [[0.34, 0.98, 8.57], [9.42, 0.73, 0.85]]}}, "density": {"method": "The volume that VASP's r²SCAN+rVV10 gave after the learned potential's quench.", "known_error": "It was 4% from the measured density (root mean square) in 45 oxide glasses and dense films.", "g_per_cm3": 3.94}, "thermal_conductivity": {"method": "Calculated by the harmonic theory of Allen and Feldman, in r²SCAN+rVV10 without spin, by our plane-wave PAW DFT code. That relaxed the cell's atoms again at its volume, to 0.003 eV/Å, and found its force constants by perturbation theory, at 500 eV and Γ. They were interpolated to 4×4×4 wavevectors, with the long-ranged forces of the Born charges. A mode's diffusivity sums its couplings to the others by the heat flux, and we gave that sum's delta function a Gaussian's standard deviation of 1.4 meV, which is four spacings of the lower half of the modes. The modes have Bose–Einstein statistics, and the structure is frozen at every temperature. Anharmonicity, the long free paths of sound waves, any electrons' heat and a film's interfaces are left out.", "known_error": "It usually reads low, and it failed its check on films. For about 55 bulk oxide glasses at room temperature, it gave a median 0.8 of the measured value, and 0.65 to 1.1 for eight in ten. About a quarter of those were measured as diffusivities, which we multiplied by our own heat capacities. For 19 oxide and nitride films the median was 0.8 too, but that range was 0.5 to 1.6, and it predicted the changes between one laboratory's films no better than assuming none. In–Zn and In–Ga–Zn oxides read 0.45 to 0.75, and no oxide of Hf or Zr could be checked. Other temperatures are nearly unchecked, and the cold values can be much lower still, as Si₃N₄'s was at 100 K.", "at_300_k_w_per_m_k": 1.17, "along_x_y_and_z_at_300_k_w_per_m_k": [1.2, 1.16, 1.16], "by_temperature_w_per_m_k": {"100 K": 0.455, "150 K": 0.71, "200 K": 0.911, "250 K": 1.06, "300 K": 1.17, "400 K": 1.32, "500 K": 1.4, "600 K": 1.45}}, "dielectric_response": {"method": "Perturbation theory in r²SCAN+rVV10 by our DFT code, on a shifted 2×2×2 mesh, with the ions' part from the harmonic modes at Γ. One soft mode can dominate that part in a cell.", "known_error": "These weren't themselves checked against measurements. In 356 oxide cells both constants were a median 2% above those of a method in VASP, whose static constant erred by about 25% against measured oxides. That one was 1.6 to 1.8 times too high for five of nine films with much La or Zr, and only 0.4 to 0.6 of the four highest measured constants, those of Nb₂O₅, SrTa₂O₆, LaLuO₃ and a bismuth borate.", "electronic_dielectric_constant": 3.2, "static_dielectric_constant": 11.7, "mean_born_charges_e": {"Al": 2.8, "La": 3.99, "O": -1.99, "Ti": 3.85}}, "run_times": ["r²SCAN+rVV10 relaxation, perturbation theory with a field and Allen–Feldman sums in our DFT code (101 atoms): 416 s on 16 vCPUs (AMD EPYC)."]}